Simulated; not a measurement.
{"formula": "LaCoRuO6", "space_group": "P312", "property": "magnetic ground state among collinear orders", "method": {"name": "r²SCAN+U (U = 2.3 eV on Co)", "program": "dft", "known_error": "On oxides and halides with a U in our tests, it told rightly whether a magnet has a net moment or is an antiferromagnet in 158 of 184, missed measured ordered moments by 0.3 μB on average, and gave an order to 10 of 11 that really have none. Its competing phases and elements may have used any of our builds. Put on one zero, their energies agreed within 0.13 meV per atom in nine of ten, but about one magnetic run in fifty ended in another state."}, "notes": ["The moments are spins alone, and a site's is that within a sphere whose radius is about 0.4 of its atom's shortest bond. That holds only a third to three quarters of a 4d or 5d ion's spin.", "The polarisation is averaged over about 0.1 eV."], "caution": "Some of these results are doubtful; see the notes after them.", "values": {"magnetic_order": "ferromagnetic", "kind_of_order_is_decided_in_this_method": true, "net_moment_μB_per_formula_unit": 2.0, "magnetisation_T": 0.21, "site_moments_μB": {"Co": -0.09, "Ru": 1.14, "O": 0.07}, "spin_polarisation_at_fermi_level_percent": 100, "whole_band_gap_of_the_insulating_spin_eV": 1.14, "list_of_orders": [{"order": "parallel spins", "energy_meV_per_magnetic_atom": 0}, {"order": "no moments", "energy_meV_per_magnetic_atom": 478}, {"order": "spins opposed in all of the Co–Ru pairs at 2.90 Å and all of the Co–Co pairs at 5.15 Å (2.2 μB on Co and 1.4 μB on Ru)", "energy_meV_per_magnetic_atom": 722}, {"order": "Co opposed to Ru (spins opposed in all of the Co–Ru pairs at 2.90 Å and none of the Co–Co pairs at 5.15 Å) (2.2 μB on Co and 1.4 μB on Ru)", "energy_meV_per_magnetic_atom": 727}]}, "structure": {"cell": {"a": 5.029, "c": 5.155}, "sites": [["La", "1a", 0, 0, 0], ["Co", "1d", "1/3", "2/3", 0.5], ["Ru", "1f", "2/3", "1/3", 0.5], ["O", "6l", 0.0047, 0.3802, 0.7054]], "relaxed_in": "r²SCAN+U (U = 2.3 eV on Co)", "starting_structure": "a calculated one from the Alexandria database"}, "ground_state": {"method": "r²SCAN+U", "program": "dft", "energy_above_hull_meV_per_atom": 39}, "notes_on_the_results": {"notes": ["By their coarse meshes of k-points, the list's energies can be several meV off.", "This is the lowest state found from 21 collinear starts. The list's distances and energies, per Ru, are from rougher runs with fewer k-points, on the structure relaxed from parallel spins. With the two compared states relaxed and with the full k-points, the best other state (spins opposed in all of the Co–Ru pairs at 2.90 Å and all of Co–Co at 5.15 Å) lies 357 meV per Ru higher. The list leaves out further states, from +745 up.", "The best other state, which lay at +722 meV per Ru in the rougher runs, has relaxed into a structure that differs from the ground state's by a strain of up to 7.3% and shifts of up to 0.23 Å. A start with parallel spins that is relaxed from there reaches no clearly lower form.", "The Ru ions lie on a symmetry axis and, by a rough count from the net moment, may have their d level partly filled. Uniform strains that split it led to no clearly lower state, but no run started from a Jahn–Teller distortion that alternates from ion to ion. So r²SCAN+U could have missed a gap that needs such a distortion, or an order of the orbitals or charges.", "A run that starts from free atoms' orbitals, with high parallel spins, ends instead in an insulator. That lies 25 meV per atom above the lowest state that a search of the orbitals finds, with both on a starting guess that a learned potential had relaxed and DFT hadn't.", "It is a half-metal, with its gap in the minority spin.", "The crystal comes out as a metal with its U, which suits insulators: a U favours moments, and an order of charges or orbitals that would open a gap can be missed.", "The ground state leaves out spin–orbit coupling, which is strong on Ru, and can change or remove the moments, and with them the order and any gap."]}}